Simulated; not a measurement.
{"series": "Core levels after a step on α-cristobalite SiO₂(101) with 4.9 single silanols per nm²: first WCl₅ binds at O–H and loses Cl as HCl; and in this step HY replaces the grafted group's Cl with Y, releasing HCl", "what_changes": "the molecule HY", "about": "These values are gathered from the members' own records, and the series may have further members that aren't given here. A pair of members is compared in the methods that have both. The methods disagree on it if two put it in opposite orders, each by more than any stated margin, and it's otherwise too close to tell if one is within that margin. Signs are counted likewise. A percentage is null where the mean size is within the margin. Agreement between methods doesn't show that they're right.", "quantities": [{"quantity": "W 4f7/2 binding energy from the clean face's vacuum level, in eV", "methods_and_checks": ["Plane-wave PAW DFT in VASP 6.6.1, as the difference of total energies with and without a core hole, corrected on a surface for the hole's periodic images. Each functional takes the same structure, which r²SCAN+rVV10 in our DFT code relaxed, mostly from a learned potential's proposal. Each element's binding energies are tied to one measured line, so the functionals' agreement on their size shows little, and it's their changes between members that test them. The runs have a frozen core, and on our test molecules r²SCAN's 2p shifts of Al, Si, P and S were on average 6 to 7% larger than all-electron PySCF's, by up to 0.6 eV, and some metals' were off by as large a share or more. A small shift whose initial- and final-state parts nearly cancel can be off by a larger one. A member with unlike atoms of an element gives the sort that its note names. Unless the quantity names an element, that atom can be of another element from one member to the next, as the one that binds comes first. Outside metals each face has its own zero, its vacuum level, so a change of binding energy between faces includes that of their potentials, and spectra wouldn't show it as it stands. Members can differ in their site and coverage, and their own records have the known errors."], "members": [{"member": "H₂O", "note": "4f7/2 of W in Cl3HOW, bonded to O and 3 Cl, and to 2 O of the surface; its own record has a doubt; its sort is unchecked against measurements", "r²SCAN": 41.19, "HSE06": 41.5, "PBEsol": 40.68}, {"member": "H₂S", "note": "4f7/2 of W in Cl3HSW, bonded to 3 Cl and S, and to O of the surface; its own record has a doubt; its sort is unchecked against measurements", "r²SCAN": 41.16, "HSE06": 41.43, "PBEsol": 40.69}, {"member": "NH₃", "note": "4f7/2 of W in Cl3H2NW, bonded to N and 3 Cl, and to 2 O of the surface; its own record has a doubt; its sort is unchecked against measurements", "r²SCAN": 40.62, "HSE06": 40.91, "PBEsol": 40.13}], "agreement": {"margin": 0.1, "all methods": {"on_each_member's_sign": {"agree": 3, "disagree": 0}, "on_each_pair's_order": {"agree": 2, "disagree": 0, "too_close_to_tell": 1}}, "HSE06 against r²SCAN": {"on_each_member's_sign": {"agree": 3, "disagree": 0}, "on_each_pair's_order": {"agree": 2, "disagree": 0, "too_close_to_tell": 1}, "mean_difference": 0.29, "mean_absolute_difference_as_percent_of_the_mean_size": 0.7, "mean_absolute_difference_in_changes_between_members_as_percent_of_their_mean_size": 7.0}, "PBEsol against r²SCAN": {"on_each_member's_sign": {"agree": 3, "disagree": 0}, "on_each_pair's_order": {"agree": 2, "disagree": 0, "too_close_to_tell": 1}, "mean_difference": -0.49, "mean_absolute_difference_as_percent_of_the_mean_size": 1.2, "mean_absolute_difference_in_changes_between_members_as_percent_of_their_mean_size": 7.0}}}, {"quantity": "Cl 2p3/2 binding energy from the clean face's vacuum level, in eV", "methods_and_checks": ["Plane-wave PAW DFT in VASP 6.6.1, as the difference of total energies with and without a core hole, corrected on a surface for the hole's periodic images. Each functional takes the same structure, which r²SCAN+rVV10 in our DFT code relaxed, mostly from a learned potential's proposal. Each element's binding energies are tied to one measured line, so the functionals' agreement on their size shows little, and it's their changes between members that test them. The runs have a frozen core, and on our test molecules r²SCAN's 2p shifts of Al, Si, P and S were on average 6 to 7% larger than all-electron PySCF's, by up to 0.6 eV, and some metals' were off by as large a share or more. A small shift whose initial- and final-state parts nearly cancel can be off by a larger one. A member with unlike atoms of an element gives the sort that its note names. Unless the quantity names an element, that atom can be of another element from one member to the next, as the one that binds comes first. Outside metals each face has its own zero, its vacuum level, so a change of binding energy between faces includes that of their potentials, and spectra wouldn't show it as it stands. Members can differ in their site and coverage, and their own records have the known errors."], "members": [{"member": "H₂O", "note": "2p3/2 of Cl in Cl3HOW, bonded to W; the mean of 1 at 204.38 and 2 at 204.82 in r²SCAN; its sort is unchecked against measurements", "r²SCAN": 204.67, "HSE06": 204.72, "PBEsol": 204.67}, {"member": "H₂S", "note": "2p3/2 of Cl in Cl3HSW, bonded to W; its sort is unchecked against measurements", "r²SCAN": 205.16, "HSE06": 205.22, "PBEsol": 205.18}, {"member": "NH₃", "note": "2p3/2 of Cl in Cl3H2NW, bonded to W; its sort is unchecked against measurements", "r²SCAN": 204.36, "HSE06": 204.41, "PBEsol": 204.37}], "agreement": {"margin": 0.1, "all methods": {"on_each_member's_sign": {"agree": 3, "disagree": 0}, "on_each_pair's_order": {"agree": 3, "disagree": 0}}, "HSE06 against r²SCAN": {"on_each_member's_sign": {"agree": 3, "disagree": 0}, "on_each_pair's_order": {"agree": 3, "disagree": 0}, "mean_difference": 0.0533, "mean_absolute_difference_as_percent_of_the_mean_size": 0.0, "mean_absolute_difference_in_changes_between_members_as_percent_of_their_mean_size": 1.3}, "PBEsol against r²SCAN": {"on_each_member's_sign": {"agree": 3, "disagree": 0}, "on_each_pair's_order": {"agree": 3, "disagree": 0}, "mean_difference": 0.01, "mean_absolute_difference_as_percent_of_the_mean_size": 0.0, "mean_absolute_difference_in_changes_between_members_as_percent_of_their_mean_size": 2.5}}}, {"quantity": "shift from the substrate's own line, of a surface atom that the species has changed, in eV", "methods_and_checks": ["Plane-wave PAW DFT in VASP 6.6.1, as the difference of total energies with and without a core hole, corrected on a surface for the hole's periodic images. Each functional takes the same structure, which r²SCAN+rVV10 in our DFT code relaxed, mostly from a learned potential's proposal. Each element's binding energies are tied to one measured line, so the functionals' agreement on their size shows little, and it's their changes between members that test them. The runs have a frozen core, and on our test molecules r²SCAN's 2p shifts of Al, Si, P and S were on average 6 to 7% larger than all-electron PySCF's, by up to 0.6 eV, and some metals' were off by as large a share or more. A small shift whose initial- and final-state parts nearly cancel can be off by a larger one. A member with unlike atoms of an element gives the sort that its note names. Unless the quantity names an element, that atom can be of another element from one member to the next, as the one that binds comes first. Outside metals each face has its own zero, its vacuum level, so a change of binding energy between faces includes that of their potentials, and spectra wouldn't show it as it stands. Members can differ in their site and coverage, and their own records have the known errors."], "members": [{"member": "H₂O", "note": "1s of surface O bonded to Si, and to W of the species; its sort is unchecked against measurements", "r²SCAN": -0.32, "HSE06": -0.29, "PBEsol": -0.27}, {"member": "H₂S", "note": "1s of surface O bonded to Si, and to W of the species; its sort is unchecked against measurements", "r²SCAN": 0.42, "HSE06": 0.45, "PBEsol": 0.44}, {"member": "NH₃", "note": "1s of surface O bonded to Si, and to W of the species; its sort is unchecked against measurements", "r²SCAN": -0.66, "HSE06": -0.64, "PBEsol": -0.61}], "agreement": {"margin": 0.1, "all methods": {"on_each_member's_sign": {"agree": 3, "disagree": 0}, "on_each_pair's_order": {"agree": 3, "disagree": 0}}, "HSE06 against r²SCAN": {"on_each_member's_sign": {"agree": 3, "disagree": 0}, "on_each_pair's_order": {"agree": 3, "disagree": 0}, "mean_difference": 0.0267, "mean_absolute_difference_as_percent_of_the_mean_size": 5.7, "mean_absolute_difference_in_changes_between_members_as_percent_of_their_mean_size": 0.9}, "PBEsol against r²SCAN": {"on_each_member's_sign": {"agree": 3, "disagree": 0}, "on_each_pair's_order": {"agree": 3, "disagree": 0}, "mean_difference": 0.04, "mean_absolute_difference_as_percent_of_the_mean_size": 8.6, "mean_absolute_difference_in_changes_between_members_as_percent_of_their_mean_size": 2.8}}}]}